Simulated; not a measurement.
{"formula": "YFeCoB2", "space_group": "I-4m2", "property": "relaxed structure and formation energy", "method": {"name": "r²SCAN", "program": "dft", "known_error": "On alloys and other crystals with few anions or none in our tests, it missed measured formation enthalpies by 0.05 eV per atom and volumes by 1.5% on average. Its competing phases and elements may have used one too. Put on one zero, their energies agreed within 0.13 meV per atom in nine of ten, but about one magnetic run in fifty ended in another state."}, "notes": ["A learned potential took the relaxation's first steps, and DFT finished it. No distortion of lower symmetry was looked for, except any that an order of spins or orbitals brings, so the crystal may be unstable against one.", "The hull is built from a list of measured and predicted phases of these elements, in the same method. Most of those were relaxed by a learned potential and then loosely by DFT, which in a few left the potential's cell as it was.", "In our tests the cohesive energies of 22 transition metals missed by 0.4 eV per atom on average, and a compound carries its elements' errors in proportion.", "The states at the Fermi level are averaged over about 0.1 eV.", "Our list of phases has no other structure of this formula, so none was compared.", "r²SCAN puts the magnetic metals Cr, Fe and Co too low in energy beside many of their compounds, so one that has been made can seem unstable, most of all where that element is among its competing phases. In our tests, the formation energies of CoSb, Co₂P, Zr₂Co, HfCo₂, FeGe, FeSi and Cr₃Si lay about 0.1 to 0.2 eV per atom above measured ones, but those of Pt's alloys with Cr or Fe (CrPt₃, FePt, FePt₃ and Fe₃Pt) lay about as far below."], "structure": {"cell": {"a": 3.597, "c": 9.277}, "sites": [["Y", "2a", 0, 0, 0], ["Fe", "2c", 0, 0.5, 0.25], ["Co", "2d", 0, 0.5, 0.75], ["B", "4e", 0, 0, 0.3363]], "relaxed_in": "r²SCAN", "before_relaxation": {"source": "a calculated one from the Open Quantum Materials Database", "space_group": "I-4m2", "cell": {"a": 3.607, "c": 9.277}, "sites": [["Y", "2a", 0, 0, 0], ["Fe", "2c", 0, 0.5, 0.25], ["Co", "2d", 0, 0.5, 0.75], ["B", "4e", 0, 0, 0.3402]]}}, "values": {"formation_energy_eV_per_atom": -0.421, "energy_above_hull_meV_per_atom": 49, "cohesive_energy_eV_per_atom": 5.6, "band_gap_eV": 0.0, "states_at_fermi_level_per_eV_per_atom": 0.22, "unenhanced_sommerfeld_coefficient_mJ_per_K2_per_mol_of_atoms": 0.52, "density_g_per_cm3": 6.23, "volume_Å3_per_atom": 12.0, "magnetic_order": "none", "dimensions_of_bonding": 3, "is_polar": false, "nearest_neighbours_Å": {"Co–B": 1.97, "Fe–B": 1.97, "Y–Fe": 2.93}, "neighbours": {"Y": "4 Fe at 2.93 Å, 4 Co at 2.93 Å, 10 B (8 at 2.96 and 2 at 3.12 Å) and 4 Y at 3.60 Å", "Fe": "4 B at 1.97 Å, 4 Co at 2.54 Å and 4 Y at 2.93 Å", "Co": "4 B at 1.97 Å, 4 Fe at 2.54 Å and 4 Y at 2.93 Å", "B": "2 Fe at 1.97 Å, 2 Co at 1.97 Å and 5 Y (4 at 2.96 and 1 at 3.12 Å)"}, "shortest_distances_of_other_pairs_Å": {"Fe–Fe": 3.6, "Co–Co": 3.6}, "lowest_mixture_of_other_formulas": [{"formula": "Y2B5", "space_group": "P2_1/c", "share_of_atoms": 0.415, "formation_energy_eV_per_atom": -0.668, "structure_is_by_analogy": true}, {"formula": "Fe9Co7", "space_group": "Pm-3m", "share_of_atoms": 0.356, "formation_energy_eV_per_atom": -0.205, "structure_is_from": "the Materials Project"}, {"formula": "Y5Co2B6", "space_group": "R-3m", "share_of_atoms": 0.193, "formation_energy_eV_per_atom": -0.52, "structure_is_by_analogy": true}, {"formula": "YCo2B2", "space_group": "I4/mmm", "share_of_atoms": 0.037, "formation_energy_eV_per_atom": -0.526, "structure_is_from": "the Materials Project"}], "energy_above_that_mixture_meV_per_atom": 49}, "notes_on_the_results": {"notes": ["The formation energy is relative to hcp Y (ferromagnetic in r²SCAN, unlike the real metal; the moments lower that metal by about 40 meV per Y atom), ferromagnetic bcc Fe, ferromagnetic fcc Co (lower in r²SCAN than its usual form) and α-rhombohedral B.", "The relaxed crystal is itself among the listed phases, one from OQMD.", "No lower state came from starting with parallel or opposed spins.", "Its electrons could fill whole bands, but these overlap the next by at least 0.82 eV."]}, "run_times": {"relaxation_and_ground_state": ["The learned potential PET-OMat, first guess at the structure, which DFT may not use (5 atoms): 14 s on 4 vCPUs (Intel Xeon).", "r²SCAN single point, 17 runs: from 7 s (5 atoms, 1,024 k-points, light settings) to 55 s (10 atoms, 432 k-points, spin-polarised, light settings) on 4 vCPUs, summing to 6.9 min.", "r²SCAN single point, 10 runs (spin-polarised): from 13 s (10 atoms, 400 k-points, light settings) to 41 s (10 atoms, 768 k-points) on 16 vCPUs (AMD EPYC), summing to 5.0 min.", "r²SCAN relaxation, 3 runs (5 atoms): from 20 s (800 k-points, 6 steps) to 39 s (576 k-points, spin-polarised, 9 steps) on 4 vCPUs (AMD EPYC), summing to 90 s.", "r²SCAN relaxation, 4 runs (10 atoms, 300 k-points, spin-polarised): from 56 s (10 steps) to 68 s (11 steps) on 16 vCPUs (AMD EPYC), summing to 4.2 min.", "r²SCAN single point, 3 runs (spin-polarised, light settings): from 1.8 min (10 atoms, 392 k-points) to 2.2 min (5 atoms, 784 k-points) on 4 vCPUs (AMD EPYC), summing to 6.0 min.", "r²SCAN single point (10 atoms, 400 k-points, spin-polarised, light settings): 12 s on 16 vCPUs (AMD EPYC).", "r²SCAN single point with band energies (5 atoms, 864 k-points, bands at 336 k-points): 18 s on 4 vCPUs (AMD EPYC).", "Together these used 3.5 vCPU-hours."]}}